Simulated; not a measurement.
{"formula": "V4Ge2N", "space_group": "Pbam", "property": "relaxed structure and formation energy", "method": {"name": "r²SCAN", "program": "dft", "known_error": "On magnetic metals in our tests, it missed measured formation enthalpies by 0.08 eV per atom and volumes by 2% on average. Its competing phases and elements may have used any of our builds. Put on one zero, their energies agreed within 0.13 meV per atom in nine of ten, but about one magnetic run in fifty ended in another state."}, "notes": ["A learned potential took the relaxation's first steps, and DFT finished it. No distortion of lower symmetry was looked for, except any that an order of spins or orbitals brings, so the crystal may be unstable against one.", "The hull is built from a list of measured and predicted phases of these elements, in the same method. Most of those were relaxed by a learned potential and then loosely by DFT, which in a few left the potential's cell as it was.", "In our tests the cohesive energies of 22 transition metals missed by 0.4 eV per atom on average, and a compound carries its elements' errors in proportion.", "The states at the Fermi level are averaged over about 0.1 eV.", "A label such as V1 counts that element's sites, in the structure's order.", "The formation energy is relative to bcc V, diamond Ge and N₂ molecules.", "Our list of phases has no other structure of this formula, so none was compared.", "r²SCAN can give a metal moments that are too large, or that the real one lacks, and can choose the wrong order."], "structure": {"cell": {"a": 6.532, "b": 9.092, "c": 2.986}, "sites": [["V", "4g", 0.1768, 0.0769, 0], ["V", "4h", 0.1379, 0.8063, 0.5], ["Ge", "4g", 0.0626, 0.3623, 0], ["N", "2b", 0, 0, 0.5]], "relaxed_in": "r²SCAN", "before_relaxation": {"source": "a calculated one from the Alexandria database", "space_group": "Pbam", "cell": {"a": 6.587, "b": 9.139, "c": 2.996}, "sites": [["V", "4g", 0.1761, 0.0766, 0], ["V", "4h", 0.1382, 0.8059, 0.5], ["Ge", "4g", 0.0625, 0.3628, 0], ["N", "2b", 0, 0, 0.5]]}}, "values": {"formation_energy_eV_per_atom": -0.664, "energy_above_hull_meV_per_atom": 35, "cohesive_energy_eV_per_atom": 5.13, "band_gap_eV": 0.0, "states_at_fermi_level_per_eV_per_atom": 0.49, "unenhanced_sommerfeld_coefficient_mJ_per_K2_per_mol_of_atoms": 1.15, "density_g_per_cm3": 6.8, "volume_Å3_per_atom": 12.67, "magnetic_order": "antiferromagnetic", "kind_of_order_is_decided_in_this_method": true, "net_moment_μB_per_formula_unit": 0.0, "dimensions_of_bonding": 3, "is_polar": false, "nearest_neighbours_Å": {"V–N": 1.98, "V–Ge": 2.51}, "neighbours": {"V1": "2 N at 2.01 Å (96° apart), 3 Ge (1 at 2.58, 1 at 2.59 and 1 at 2.70 Å) and 9 V at 2.70 to 2.99 Å", "V2": "1 N at 1.98 Å, 4 Ge at 2.51 Å and 8 V at 2.75 to 2.99 Å", "Ge": "7 V at 2.51 to 2.70 Å and 3 Ge (1 at 2.63 and 2 at 2.99 Å)", "N": "6 V (2 at 1.98 and 4 at 2.01 Å) [NV₆ octahedron, angles 84 to 96°]"}, "lowest_mixture_of_other_formulas": [{"formula": "V10Ge6N", "space_group": "P-31m", "share_of_atoms": 0.809, "formation_energy_eV_per_atom": -0.543, "structure_is_by_analogy": true}, {"formula": "VN", "space_group": "P-6m2", "share_of_atoms": 0.191, "formation_energy_eV_per_atom": -1.355, "structure_is_from": "the Materials Project"}], "energy_above_that_mixture_meV_per_atom": 35}, "notes_on_the_results": {"notes": ["The relaxed crystal is itself among the listed phases, one from Alexandria."]}, "run_times": {"relaxation_and_ground_state": ["The learned potential PET-OMat, first guess at the structure, which DFT may not use (14 atoms): 9 s on 4 vCPUs (AMD EPYC).", "r²SCAN single point, 9 runs (14 atoms): from 12 s (192 k-points, light settings) to 71 s (192 k-points, spin-polarised, light settings) on 4 vCPUs, summing to 6.6 min.", "r²SCAN single point, 33 runs (spin-polarised): from 13 s (14 atoms, 192 k-points, light settings) to 55 s (28 atoms, 240 k-points) on 16 vCPUs (AMD EPYC), summing to 13 min.", "r²SCAN relaxation, 2 runs (spin-polarised): 31 s (14 atoms, 216 k-points, 7 steps) and 83 s (28 atoms, 240 k-points, 5 steps) on 16 vCPUs (AMD EPYC).", "r²SCAN single point, 4 runs (14 atoms, 192 k-points, spin-polarised, light settings): 4.2 to 9.7 min each on 4 vCPUs, summing to 24 min.", "r²SCAN single point, 6 runs (14 atoms, 192 k-points, spin-polarised, light settings): 72 s to 1.9 min each on 16 vCPUs (AMD EPYC), summing to 8.6 min.", "r²SCAN single point with band energies (28 atoms, 240 k-points, bands at 138 k-points, spin-polarised): 1.7 min on 16 vCPUs (AMD EPYC).", "Together these used 8.8 vCPU-hours."]}}